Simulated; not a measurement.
{"formula": "LiBaHgF6", "space_group": "P312", "property": "magnetic ordering temperature, exchange couplings and magnons", "method": {"name": "r²SCAN linear response, with a classical Monte Carlo", "program": "The DFT code and UppASD 6.0.2"}, "notes": ["These values belong to the calculated collinear order, which may well not be the real one, and another order would have others.", "The spins are turned slightly, with all the electrons free to relax, and the energy is mapped on E = −Σ J e·e over pairs of unit vectors, so a positive J favours parallel spins.", "The Curie–Weiss temperature is much rougher than an ordering temperature, and can have the wrong sign where couplings compete.", "A coupling's neighbours are the number of such pairs that an atom of its first site has, on average.", "The values leave out spin–orbit coupling.", "The remaining notes are on the crystal's structure and ground state.", "Without a U, r²SCAN can turn an insulating oxide or halide with moments into a metal.", "r²SCAN can give a metal moments that are too large, or that the real one lacks, and can choose the wrong order."], "caution": "Some of these results are doubtful; see the notes after them.", "structure": {"cell": {"a": 5.489, "c": 5.642}, "sites": [["Li", "1a", 0, 0, 0], ["Ba", "1d", "1/3", "2/3", 0.5], ["Hg", "1e", "2/3", "1/3", 0], ["F", "6l", 0.3137, 0.0305, 0.7874]], "relaxed_in": "r²SCAN", "starting_structure": "a calculated one from the Alexandria database"}, "values": {"curie_temperature_K": 59, "mean_field_temperature_K": 84, "curie_weiss_temperature_K": 84, "model_keeps_the_order": true, "magnon_bandwidth_meV": 66, "spin_wave_stiffness_meV_Å2": 191, "exchange_stiffness_pJ_per_m": 0.52, "mean_spins_with_what_they_induce_μB": {"Hg": 1.0}, "chief_couplings": [{"pair": "Hg–Hg", "distance_Å": 5.49, "neighbours": 6, "J_meV": 3.3}, {"pair": "Hg–Hg", "distance_Å": 5.64, "neighbours": 2, "J_meV": 0.26}, {"pair": "Hg–Hg", "distance_Å": 7.87, "neighbours": 6, "J_meV": 0.25}, {"pair": "Hg–Hg", "distance_Å": 7.87, "neighbours": 6, "J_meV": 0.01}]}, "ground_state": {"method": "r²SCAN", "program": "dft", "energy_above_hull_meV_per_atom": 76, "magnetic_order": "ferromagnetic", "kind_of_order_is_decided_in_this_method": false}, "notes_on_the_results": {"notes": ["No d or f shell in it has a moment of over 0.25 μB, so the model takes the atoms with the largest moments for its spins. Such moments needn't act as rigid spins, so its temperatures may be far off.", "An oxide or a halide without a gap is often a false metal, whose couplings can be far from the real crystal's.", "In this calculation it is a metal. The moment on F (0.12 μB) counts as induced, and not as a spin. Induced moments are by Hirshfeld's partitioning.", "All of one atom's couplings add up to: Hg +21.7 meV. The model fades them out between 12 and 24 Å, and each sum is of the faded ones, though the chief couplings are given whole.", "In the model this order is stable against every small turn, so no spiral, canting or other order lies lower.", "Moments this small change their size as they turn, which the model leaves out, so the temperatures may be wrong by a factor of two or more.", "The magnons are from linear spin-wave theory without anisotropy. Their stiffness is the geometric mean of three principal values that run from 71 to 310 meV Å². The higher magnons would be broadened by the electrons' spin flips. The model holds these small moments at a fixed size, so its magnons may be far off.", "The response is on a k-mesh of 729 points, with a smearing of 0.1 eV.", "A metal's distant couplings converge slowly. In our test on 142 metals of up to 16 atoms, by the force theorem, a k-mesh 1.5 times as fine, with the couplings faded out by 36 Å, changed the mean-field temperature by a median 1%. It changed those stiffnesses and magnon speeds that we would give as values by a median 3%, and one in ten by over 14%, and it reversed the order's stability against small turns in 9 of the metals.", "The remaining notes are on the crystal's structure and ground state.", "The magnetic order is undecided, since the lowest states are too close to rank with confidence.", "The Hg ions lie on a symmetry axis and, by a rough count from the net moment, may have their d level partly filled. Uniform strains that split it led to no clearly lower state, but no run started from a Jahn–Teller distortion that alternates from ion to ion. So r²SCAN could have missed a gap that needs such a distortion, or an order of the orbitals or charges."]}, "run_times": {"this_property": ["r²SCAN single point (9 atoms, 5×5×5 k-mesh, spin-polarised, light settings): 14 s on 4 vCPUs (Intel Xeon).", "r²SCAN single point with exchange couplings (9 atoms, 9×9×9 k-mesh, spin-polarised): 8.2 min on 4 vCPUs (Intel Xeon).", "UppASD, classical Heisenberg Monte Carlo temperature scan with the model's ground state and spin waves (1 spin and 196 couplings per cell, supercells of some thousands of spins): 1.8 min on 2 vCPUs (AMD EPYC).", "Together these used 37 vCPU-minutes."]}}